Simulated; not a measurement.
{"material": "amorphous SiO₂/largely crystalline HfO₂ with an oxide layer of 75% Mo and 25% V", "family": "dipole layers between amorphous silica and largely crystalline hafnia", "design": {"dopant": "V", "codopant": "Mo", "share": 75}, "added_cations_1e14_per_cm2": {"Mo": 5.44, "V": 1.81}, "method": "Learned potentials made this structure. NEP89 quenched the two films, and PET-MAD relaxed them, and then, with every mass set to 25 u, melted the middle of the stack at 5000 K, held it at 3200 K for 4.5 ps, cooled it to 1400 K in 9 ps and then to 100 K, and relaxed it. r²SCAN at 500 eV (PAW, Γ point, dipole correction) then relaxed it for up to 12 steps, towards 0.12 eV/Å. Atoms tagged 0 stayed where the potentials put them, and those tagged 2 moved as one body. The undoped stacks' and crystalline oxides' values were calculated beforehand in the DFT code, with the same PAW files. A threshold shift is the vacuum step of a blank, which is the same stack with a layer of HfO₂, less this stack's.", "check_against_measurements": "This method missed its check: for six elements, differences between mean shifts were 0.32 V off, where 0.25 was allowed and predicting no change gives 0.44. That supports a large change's direction, and not its size. The other quantities are unchecked. No measured shift was compared for Mo. No measured shift was compared for V.", "limits": "There is no silicon channel, gate metal or fixed charge, and the layer was put at the interface by hand. The potentials have no explicit long-range electrostatics. PET-MAD's energies favour large dipoles more than r²SCAN's do, so it probably exaggerates differences between layers. The slab's free faces can set its gap. The melt's height is fixed by an assumed volume for each oxide, which the added thickness mostly repeats.", "note": "This is one small glass. Its step scatters from glass to glass by 0.6 to 1.2 V, depending on the layer, so only the mean of many is a prediction. A state's shares are as the DFT code divides it among the atoms, and another division would give other shares.", "zero_of_the_shifts": "The blank only adds HfO₂ to HfO₂, which should shift nothing, yet its vacuum step lies 0.26 ± 0.05 V from that of the stack with no layer, for an unknown cause. So the zero of these shifts is unsure by about that much, and those from the blank were mostly more negative than the measured ones. This layer's mean shift is negative from the blank and positive from the stack with no layer, so the calculation doesn't show which way it moves a threshold.", "threshold_shift_of_all_cells_V": {"mean": -0.216, "standard_error": 0.086, "cells": 121, "mean_from_the_stack_with_no_layer": 0.033}, "r2SCAN": {"vacuum_step_hafnia_less_silica_eV": -0.161, "slab_gap_eV": 1.784, "highest_filled_state_shares": {"O": 0.95, "Si": 0.0, "Hf": 0.05, "Mo": 0.0, "V": 0.0}, "lowest_empty_state_shares": {"O": 0.21, "Si": 0.0, "Hf": 0.03, "Mo": 0.0, "V": 0.76}, "threshold_shift_V": -1.398, "largest_force_left_eV_per_angstrom": 0.089, "dopants": {"Mo": {"effective_coordination_number": 3.87, "oxygen_bond_angstrom": 1.779, "share_of_its_oxygens_on_Si": 0.08, "share_of_its_oxygens_on_Hf": 0.62}, "V": {"effective_coordination_number": 3.66, "oxygen_bond_angstrom": 1.724, "share_of_its_oxygens_on_Si": 0.22, "share_of_its_oxygens_on_Hf": 0.44}}, "Si_O_Si_bridges": 46, "oxygens_on_one_Si": 4, "O_O_bonds": 0}, "structure_from_the_learned_potentials": {"cell_angstrom": [10.5, 10.5, 31.0], "elements": "O O Si O O O O Si Si O O Si O O O Si O O Si Si Si O O Si O O O Si O O Si Si O O O O O Si Si O O O Si Si O O Si O O Si O O O O O O O O O Si O Si Si O O O O Si Si O O Si O Hf O Hf O Hf Hf O O Hf Hf O O O O Hf O O O O O O O Hf O Hf O Hf O Hf O O Hf O O Hf O O O Hf O Hf O O O O O Hf O O O Hf O O O O Hf Hf O Hf Hf Hf O O O Hf O O O O O Hf O O Mo O O O V O O O Mo Mo O Mo Mo O Mo O V O O O O O O O O O O O O", "tags": "0111010001010011100100100000110011000100101011101110101000011010111101111122111211212222112221121111121221112222222211111211121212211212222112221111111111111111111111111111111", "positions_angstrom": [[2.293, 9.936, 7.358], [7.835, 0.568, 10.128], [5.348, 7.63, 12.278], [3.036, 5.062, 11.04], [10.026, 10.475, 7.563], [0.841, 2.879, 12.96], [7.614, 9.796, 6.254], [3.198, 8.731, 6.764], [0.568, 2.601, 8.831], [3.603, 0.886, 12.665], [9.346, 1.275, 5.466], [3.444, 9.766, 12.9], [1.461, 1.271, 8.839], [9.196, 4.045, 5.598], [5.463, 2.732, 12.261], [6.22, 6.194, 9.948], [6.859, 7.31, 12.812], [6.15, 9.936, 8.41], [1.002, 10.329, 8.258], [6.464, 3.829, 11.616], [3.392, 6.002, 7.64], [3.493, 7.612, 7.916], [7.224, 4.758, 12.707], [0.441, 7.893, 5.963], [5.853, 1.203, 6.448], [0.282, 7.858, 7.605], [1.754, 5.787, 7.706], [6.083, 5.442, 6.905], [7.724, 6.309, 10.555], [5.233, 0.493, 10.751], [0.398, 6.431, 8.415], [9.341, 2.633, 6.387], [5.653, 4.799, 10.593], [3.619, 2.585, 10.435], [2.081, 8.043, 5.692], [0.166, 2.857, 7.289], [4.703, 9.292, 6.282], [3.059, 3.996, 9.849], [6.062, 10.117, 6.794], [10.09, 9.16, 5.382], [3.132, 4.462, 13.616], [6.029, 2.026, 8.909], [2.954, 5.672, 12.494], [9.2, 10.286, 6.158], [0.981, 9.383, 9.555], [1.518, 3.757, 9.411], [1.151, 9.483, 11.132], [9.614, 5.577, 7.82], [0.909, 0.479, 11.693], [4.437, 1.692, 11.52], [9.82, 2.366, 9.809], [6.267, 6.156, 8.348], [4.204, 6.62, 12.854], [4.55, 5.86, 6.439], [2.645, 9.114, 11.636], [10.116, 6.56, 5.452], [7.469, 5.895, 6.132], [5.995, 3.833, 6.909], [8.076, 2.392, 7.367], [6.312, 0.564, 9.561], [4.918, 9.081, 12.841], [9.087, 5.544, 6.243], [8.588, 1.891, 10.702], [3.85, 4.76, 8.61], [0.091, 8.425, 11.704], [1.51, 6.383, 12.55], [5.375, 7.419, 10.641], [0.227, 6.821, 11.642], [6.465, 2.39, 7.391], [7.595, 3.134, 10.727], [0.395, 6.45, 10.037], [7.857, 6.176, 12.188], [4.842, 4.038, 19.804], [7.934, 0.502, 21.384], [4.656, 0.521, 23.608], [8.148, 1.783, 25.187], [9.9, 4.664, 21.995], [4.682, 0.408, 21.483], [1.3, 0.553, 21.493], [6.394, 2.934, 25.616], [2.846, 4.429, 18.345], [9.884, 8.643, 19.872], [9.894, 4.369, 24.085], [9.878, 5.356, 17.334], [4.655, 5.771, 23.603], [9.901, 0.493, 25.561], [1.144, 0.526, 23.604], [4.65, 7.031, 25.184], [10.008, 7.2, 21.275], [7.594, 7.734, 20.708], [9.903, 8.184, 25.614], [8.151, 8.499, 23.801], [4.653, 8.498, 23.796], [3.235, 6.892, 18.133], [4.323, 9.243, 20.2], [4.649, 1.783, 25.187], [0.798, 7.49, 18.798], [2.694, 3.423, 20.169], [6.397, 9.64, 21.984], [1.365, 5.801, 17.8], [2.863, 9.922, 22.053], [1.145, 1.784, 25.186], [3.198, 1.725, 21.183], [1.145, 3.25, 23.795], [1.147, 7.034, 25.181], [8.788, 7.648, 18.376], [6.232, 1.872, 21.626], [6.702, 3.364, 20.36], [6.404, 0.493, 25.559], [4.648, 3.245, 23.792], [2.897, 5.741, 25.546], [9.901, 9.621, 24.088], [8.143, 5.777, 23.604], [2.896, 4.364, 24.082], [8.145, 3.25, 23.797], [1.139, 5.774, 23.601], [2.428, 7.246, 20.976], [0.858, 2.372, 20.631], [1.138, 9.781, 19.901], [1.139, 5.907, 21.536], [5.28, 6.943, 19.746], [2.898, 8.181, 25.612], [2.635, 4.486, 21.826], [7.143, 0.533, 18.109], [3.045, 9.776, 17.646], [6.398, 5.741, 25.56], [9.862, 10.088, 21.826], [6.398, 8.183, 25.618], [4.677, 5.464, 18.363], [6.404, 9.616, 24.09], [8.156, 0.526, 23.606], [2.62, 8.361, 19.411], [8.305, 5.894, 21.527], [6.396, 4.368, 24.087], [6.183, 0.162, 19.883], [9.896, 2.935, 25.614], [2.898, 0.492, 25.555], [8.15, 7.031, 25.188], [2.897, 2.933, 25.612], [6.701, 4.717, 21.885], [8.585, 10.221, 19.554], [1.15, 8.501, 23.79], [9.894, 5.742, 25.556], [2.901, 9.617, 24.087], [4.44, 4.91, 16.233], [8.686, 2.328, 20.879], [3.536, 0.902, 17.23], [10.376, 8.258, 14.274], [0.124, 0.658, 14.478], [8.816, 0.607, 16.916], [0.127, 1.47, 12.899], [3.57, 2.247, 15.636], [3.523, 1.808, 18.676], [5.298, 0.634, 16.988], [6.112, 8.519, 19.928], [3.226, 3.977, 15.377], [0.533, 9.57, 16.53], [8.317, 6.267, 17.357], [1.182, 8.563, 15.276], [9.902, 2.851, 15.77], [10.347, 1.301, 16.223], [8.089, 6.862, 15.803], [9.879, 3.387, 19.985], [1.695, 4.366, 16.042], [6.985, 2.364, 18.607], [1.576, 6.993, 16.04], [0.844, 4.788, 19.769], [9.444, 6.208, 12.41], [8.423, 4.672, 19.874], [9.894, 2.789, 18.52], [6.495, 8.811, 18.253], [6.68, 5.534, 17.836], [1.506, 1.43, 16.933], [9.002, 1.592, 12.245], [2.633, 9.435, 14.286]]}, "structure_after_r2SCAN": {"cell_angstrom": [10.5, 10.5, 31.0], "elements": "O O Si O O O O Si Si O O Si O O O Si O O Si Si Si O O Si O O O Si O O Si Si O O O O O Si Si O O O Si Si O O Si O O Si O O O O O O O O O Si O Si Si O O O O Si Si O O Si O Hf O Hf O Hf Hf O O Hf Hf O O O O Hf O O O O O O O Hf O Hf O Hf O Hf O O Hf O O Hf O O O Hf O Hf O O O O O Hf O O O Hf O O O O Hf Hf O Hf Hf Hf O O O Hf O O O O O Hf O O Mo O O O V O O O Mo Mo O Mo Mo O Mo O V O O O O O O O O O O O O", "tags": "0111010001010011100100100000110011000100101011101110101000011010111101111122111211212222112221121111121221112222222211111211121212211212222112221111111111111111111111111111111", "positions_angstrom": [[2.293, 9.936, 7.358], [7.822, 0.612, 10.167], [5.38, 7.738, 12.22], [3.034, 5.047, 11.084], [10.026, 10.475, 7.563], [0.867, 3.085, 12.634], [7.614, 9.796, 6.254], [3.198, 8.731, 6.764], [0.568, 2.601, 8.831], [3.612, 0.993, 12.635], [9.346, 1.275, 5.466], [3.501, 9.882, 12.888], [1.461, 1.271, 8.839], [9.196, 4.045, 5.598], [5.5, 2.782, 12.209], [6.246, 6.263, 9.941], [6.869, 7.374, 12.781], [6.15, 9.936, 8.41], [1.002, 10.329, 8.258], [6.485, 3.9, 11.585], [3.392, 6.002, 7.64], [3.493, 7.612, 7.916], [7.241, 4.813, 12.69], [0.441, 7.893, 5.963], [5.853, 1.203, 6.448], [0.282, 7.858, 7.605], [1.754, 5.787, 7.706], [6.083, 5.442, 6.905], [7.751, 6.36, 10.543], [5.22, 0.514, 10.734], [0.398, 6.431, 8.415], [9.341, 2.633, 6.387], [5.652, 4.893, 10.606], [3.637, 2.609, 10.388], [2.081, 8.043, 5.692], [0.166, 2.857, 7.289], [4.703, 9.292, 6.282], [3.045, 4.02, 9.857], [6.062, 10.117, 6.794], [10.09, 9.16, 5.382], [3.143, 4.717, 13.744], [6.029, 2.026, 8.909], [2.964, 5.771, 12.493], [9.2, 10.286, 6.158], [1.016, 9.406, 9.572], [1.508, 3.767, 9.413], [1.131, 9.544, 11.159], [9.614, 5.577, 7.82], [0.849, 0.534, 11.706], [4.464, 1.751, 11.482], [9.812, 2.363, 9.79], [6.267, 6.156, 8.348], [4.207, 6.754, 12.757], [4.55, 5.86, 6.439], [2.615, 9.192, 11.707], [10.116, 6.56, 5.452], [7.469, 5.895, 6.132], [5.995, 3.833, 6.909], [8.076, 2.392, 7.367], [6.315, 0.569, 9.563], [4.969, 9.193, 12.781], [9.087, 5.544, 6.243], [8.573, 1.956, 10.705], [3.85, 4.76, 8.61], [0.05, 8.475, 11.672], [1.525, 6.483, 12.516], [5.428, 7.528, 10.583], [0.223, 6.877, 11.63], [6.465, 2.39, 7.391], [7.603, 3.222, 10.664], [0.388, 6.466, 10.032], [7.873, 6.236, 12.179], [5.132, 4.682, 19.959], [8.231, 1.143, 21.616], [4.932, 1.175, 23.81], [8.424, 2.437, 25.389], [10.166, 5.306, 22.194], [4.947, 1.006, 21.68], [1.567, 1.168, 21.682], [6.67, 3.588, 25.818], [3.104, 5.05, 18.562], [10.133, 9.248, 20.037], [10.17, 5.023, 24.287], [10.093, 5.961, 17.533], [4.931, 6.425, 23.805], [10.177, 1.146, 25.764], [1.42, 1.18, 23.806], [4.926, 7.684, 25.386], [10.277, 7.831, 21.449], [7.857, 8.337, 20.847], [10.18, 8.838, 25.816], [8.427, 9.153, 24.003], [4.929, 9.152, 23.998], [3.451, 7.493, 18.255], [4.565, 9.836, 20.404], [4.925, 2.437, 25.389], [1.042, 8.1, 18.957], [2.962, 4.044, 20.382], [6.692, 10.278, 22.164], [1.591, 6.377, 18.028], [3.126, 10.558, 22.25], [1.422, 2.438, 25.388], [3.497, 2.341, 21.334], [1.421, 3.904, 23.997], [1.423, 7.688, 25.383], [9.06, 8.306, 18.488], [6.517, 2.476, 21.783], [6.967, 3.998, 20.56], [6.68, 1.147, 25.761], [4.924, 3.899, 23.994], [3.173, 6.395, 25.749], [10.177, 10.275, 24.29], [8.42, 6.43, 23.806], [3.172, 5.018, 24.284], [8.421, 3.904, 23.999], [1.415, 6.428, 23.803], [2.703, 7.828, 21.123], [1.139, 2.995, 20.818], [1.398, 10.374, 20.094], [1.406, 6.534, 21.747], [5.521, 7.592, 19.858], [3.174, 8.835, 25.815], [2.9, 5.11, 22.025], [7.413, 1.149, 18.31], [3.29, 10.342, 17.793], [6.675, 6.395, 25.762], [10.144, 10.736, 22.04], [6.674, 8.837, 25.82], [4.924, 6.091, 18.517], [6.68, 10.27, 24.292], [8.432, 1.18, 23.808], [2.887, 8.961, 19.577], [8.567, 6.535, 21.732], [6.673, 5.022, 24.289], [6.37, 0.756, 20.026], [10.172, 3.589, 25.816], [3.174, 1.146, 25.757], [8.426, 7.685, 25.39], [3.173, 3.587, 25.814], [6.97, 5.348, 22.084], [8.824, 10.846, 19.771], [1.426, 9.155, 23.992], [10.17, 6.396, 25.759], [3.177, 10.271, 24.29], [4.613, 5.441, 16.336], [8.969, 2.96, 21.083], [3.796, 1.467, 17.398], [10.57, 8.646, 14.278], [0.288, 1.111, 14.486], [9.074, 1.172, 17.067], [0.16, 1.683, 12.832], [3.811, 2.711, 15.786], [3.688, 2.422, 18.805], [5.558, 1.238, 17.199], [6.376, 9.16, 20.079], [3.41, 4.444, 15.546], [0.721, 10.061, 16.528], [8.562, 6.907, 17.504], [1.332, 8.949, 15.342], [10.164, 3.327, 15.801], [10.584, 1.771, 16.267], [8.378, 7.468, 15.93], [10.139, 4.028, 20.187], [1.928, 4.815, 16.3], [7.267, 2.965, 18.822], [1.708, 7.421, 16.171], [1.085, 5.417, 19.972], [9.455, 6.26, 12.418], [8.684, 5.306, 20.075], [10.14, 3.442, 18.721], [6.762, 9.432, 18.403], [6.915, 6.171, 17.95], [1.698, 1.92, 17.023], [8.993, 1.731, 12.26], [2.819, 9.636, 14.341]]}, "run_times": ["melt and quench of 2 cells with the learned potential PET-MAD, 64 runs (175 atoms): 3,344 to 6,126 s each on 4 vCPUs (AMD EPYC, Intel Xeon).", "r²SCAN relaxation, 128 runs (175 atoms): 108 to 1,922 s each on 16 vCPUs (AMD EPYC, Intel Xeon).", "HSE06 single point, 3 runs (175 atoms): 608 to 1,364 s each on 16 vCPUs (AMD EPYC, Intel Xeon)."]}